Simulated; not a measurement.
{"formula": "Fe7Ga12", "space_group": "P-1", "property": "Bader charges", "method": {"name": "r²SCAN, with Bader's analysis of the density", "program": "our DFT code", "known_error": "In our tests on over 100 crystals, our DFT code's and VASP's mean charges of an element differed by 0.01 e in the median, and by about 0.3 e at most, in perchlorates, where our DFT code's match a calculation with all the electrons."}, "notes": ["Sites are numbered by element in the order of the structure's list, and are given only where an element's atoms differ by 0.05 e or more.", "A Bader charge is not an oxidation state: in a salt it's usually smaller, and in an alloy it also counts how the atoms share the space.", "Our own script averages the atoms' charges, and gives any maximum of the density on a bond between two like atoms of a non-metal or metalloid to those atoms.", "Electrons between the atoms, as in an electride, count as an atom's unless the density has a maximum there.", "The remaining notes are on the crystal's structure and ground state.", "r²SCAN puts the magnetic metals Cr, Fe and Co too low in energy beside many of their compounds, so one that has been made can seem unstable, most of all where that element is among its competing phases.", "r²SCAN can give a metal moments that are too large, or that the real one lacks, and can choose the wrong order."], "caution": "The crystal's structure or ground state is in some doubt; see the notes after the results.", "structure": {"cell": {"a": 4.972, "b": 6.224, "c": 8.885, "alpha": 88.4, "beta": 78.01, "gamma": 82.71}, "sites": [["Fe", "1a", 0, 0, 0], ["Fe", "2i", 0.087, 0.362, 0.098], ["Fe", "2i", 0.2335, 0.5254, 0.5899], ["Fe", "2i", 0.4398, 0.8317, 0.4311], ["Ga", "2i", 0.0948, 0.1822, 0.5027], ["Ga", "2i", 0.2191, 0.2831, 0.821], ["Ga", "2i", 0.2755, 0.8662, 0.7213], ["Ga", "2i", 0.2751, 0.9953, 0.2007], ["Ga", "2i", 0.2949, 0.5106, 0.3035], ["Ga", "2i", 0.3807, 0.6901, 0.9822]], "relaxed_in": "r²SCAN", "starting_structure": "a guess, made by putting other elements into another crystal's structure, and relaxing or resizing it with learned potentials"}, "values": {"mean_charges_e": {"Fe": -0.02, "Ga": 0.01}, "charges_of_unlike_sites_e": {"Fe1": -0.03, "Fe2": -0.02, "Fe3": 0.02, "Fe4": -0.05, "Ga1": 0.02, "Ga2": 0.04, "Ga3": 0.0, "Ga4": -0.04, "Ga5": 0.03, "Ga6": 0.03}, "mean_basin_volumes_Å3": {"Fe": 12.5, "Ga": 14.9}}, "ground_state": {"method": "r²SCAN", "program": "our DFT code", "energy_above_hull_meV_per_atom": 50, "magnetic_order": "ferromagnetic", "kind_of_order_is_decided_in_this_method": false}, "notes_on_the_results": {"notes": ["The remaining notes are on the crystal's structure and ground state.", "The magnetic order is undecided, since the lowest states are too close to rank with confidence."]}, "run_times": {"this_property": ["Our DFT code, r²SCAN single point with Bader charges (19 atoms, 384 k-points, spin-polarised): 3.6 min on 16 vCPUs (AMD EPYC)."]}}